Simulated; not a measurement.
{"formula": "MgAu7Ga2Bi2", "space_group": "C2/m", "property": "optical response and colour of a metal", "method": {"name": "r²SCAN", "program": "dft", "known_error": "In our tests on 21 metals, its reflectance near 633 nm missed the measured one by 4 percentage points in the median, but by 19 to 28 in copper, TiN and AuAl₂, and in an earlier test by 38 in VN."}, "notes": ["The spectrum is that of independent particles, without local fields or spin–orbit coupling. The free electrons' damping isn't calculated, but taken as 0.1 eV. The transitions between bands are smeared by 0.1 eV, and their lifetimes, which would smooth peaks and dips, are left out.", "A reflectance is a flat surface's at normal incidence, and the colour is that of its mirror reflection in daylight. They and ε are means over polarisations. The film is free-standing and has that mean ε, and the sunlight is AM1.5G. The sphere is far smaller than the wavelength, and a value for a range is a mean over photon energy.", "r²SCAN puts the filled d bands of Au too high, so any transitions from them begin too low, in a true metal by some tenths of an eV.", "The lowest plasmon is taken as the first energy at which ε₁ rises through zero with an ε₂ under 2, or under 5 if that zero is sharp. The strongest peak of energy loss can lie far higher. Over 8 eV ε₁ often grazes zero, so the plasmon can be many eV wide, and another zero could have counted. Its energy hasn't been tested against measurement."], "structure": {"cell": {"a": 5.916, "b": 5.872, "c": 14.544, "beta": 95.13}, "sites": [["Mg", "2a", 0, 0, 0], ["Au", "2b", 0, 0.5, 0], ["Au", "4i", 0.365, 0, 0.5795], ["Au", "8j", 0.2187, 0.2504, 0.8598], ["Ga", "4i", 0.4439, 0, 0.7509], ["Bi", "4i", 0.1234, 0, 0.3974]], "relaxed_in": "r²SCAN", "starting_structure": "a calculated one from the Alexandria database"}, "values": {"unscreened_plasma_energy_of_free_electrons_eV": 5.85, "least_unscreened_plasma_energy_over_polarisations_eV": 3.93, "polarisation_of_plasmon_and_onset": "in the direction in which the crystal conducts best", "lowest_plasmon_eV": 9.84, "interband_onset_eV": null, "reflectance_percent": {"450 nm": 73, "550 nm": 79, "633 nm": 80, "650 nm": 80}, "permittivity_at_633_nm": {"ε1": -23, "ε2": 17}, "interband_ε2": {"0.5 eV": 138, "0.75 eV": 91, "1 eV": 55, "1.25 eV": 44, "1.5 eV": 30, "2 eV": 16, "3 eV": 6.8, "5 eV": 4.6}, "plasmonic_quality_−ε1/ε2_at_633_nm": 1.3, "colour_CIELAB": {"L*": 91, "a*": -1, "b*": 4, "C*": 4}, "sunlight_absorbed_by_an_opaque_piece_percent": 20, "daylight_through_a_10_nm_film_percent": 23, "width_of_hyperbolic_range_eV": 0.0, "absorption_of_a_small_sphere_in_water_um2_per_um3": {"400 to 700 nm": 14, "700 to 1350 nm": 2.0}, "mean_interband_ε2_from_800_to_2500_nm": 67}, "ground_state": {"method": "r²SCAN", "program": "dft", "energy_above_hull_meV_per_atom": 74, "magnetic_order": "none"}, "notes_on_the_results": {"notes": ["The free electrons' plasma energy is 5.85 eV (6.7 perpendicular to the bc plane, 6.5 along b and 3.9 along c). The plasmon is given for light polarised in the direction in which the crystal conducts best. With the transitions between bands, the lowest plasmon lies at 9.84 eV, where that polarisation's ε₁ rises through zero and ε₂, with the free electrons' part, is 1.7.", "For light polarised in the direction in which the crystal conducts best, the ε₂ of the transitions between bands is already over 1 at 0.3 eV, the lowest energy that is looked at, so no onset is given. A clear window, in which it stays under 1 just above the plasmon, is looked for only where the plasmon lies under 5 eV.", "At 633 nm, by axis, ε is −28 + 12i along b, −23 + 23i at 27° from c and −18 + 18i at 32° from a. Depending on the polarisation, the reflectance runs from 75 to 87%, a contrast of 12 points.", "The absorption of a small sphere of it in water has no strong, clear peak between 0.5 and 5 eV, but rises to 110 μm² per μm³ by 5 eV. The sphere's plasmon needs ε₁ near −3.5 and a small ε₂."]}, "run_times": {"this_property": ["r²SCAN single point with independent-particle optics (12 atoms, 256 k-points, 128-point k-mesh for the optics, 178 bands, k·p interpolation between the k-points): 34 s on 16 vCPUs (AMD EPYC)."]}}